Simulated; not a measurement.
{"formula": "Tl2S", "space_group": "R3", "property": "the gap's shift by zero-point motion and by warming, and its slope", "method": {"name": "the gap with temperature, starting from the crystal as relaxed in r²SCAN+rVV10", "program": "VASP 6.6.1; our DFT code; the learned potential PET-OMAD", "settings": {"functional": "r2SCAN"}, "run_in": "r²SCAN", "in_general": "Second-order perturbation theory (Allen, Heine and Cardona, non-adiabatic) shifts the ground state's band edges by PBEsol's or r²SCAN's harmonic phonons, corrected for long polar waves. Thermal expansion comes from a learned potential, which relaxes the crystal itself, and its effect from the ground state's method. Anharmonicity, spin–orbit coupling and excitons are omitted. PBE's zero-point shifts mostly lie within 25% of measured ones (Miglio and others, 2020), and slopes are usually too gentle. A run that names no functional takes r²SCAN where the tool allows that for the crystal, and otherwise PBEsol. In our tests on 15 crystals, r²SCAN's zero-point shifts were 40% over measured ones at the median. PBEsol's shifts are ABINIT's or Quantum ESPRESSO 7.5's, with our own pseudopotentials. r²SCAN's are VASP's, from displaced supercells. Our scripts join the sums and work out α, the expansion, supercells' force constants and, outside ABINIT, the longest waves."}, "structure": {"cell": {"a": 12.185, "c": 18.175}, "sites": [["Tl", "9b", 0.0758, 0.8754, 0], ["Tl", "9b", 0.0918, 0.5611, 0.9788], ["Tl", "9b", 0.0926, 0.5666, 0.3093], ["Tl", "9b", 0.197, 0.4231, 0.8488], ["Tl", "9b", 0.202, 0.0775, 0.8268], ["Tl", "9b", 0.2041, 0.0809, 0.4933], ["S", "3a", 0, 0, 0.1147], ["S", "3a", 0, 0, 0.3818], ["S", "3a", 0, 0, 0.7142], ["S", "9b", 0.0021, 0.6601, 0.1021], ["S", "9b", 0.0074, 0.3413, 0.7239]], "relaxed_in": "r²SCAN+rVV10", "starting_structure": "a measured one from the Crystallography Open Database"}, "values": {"zero-point_shift_of_the_gap_with_r²SCAN's_phonons_in_meV": null, "shift_of_the_gap_at_300_K_from_the_static_crystal's_with_r²SCAN's_phonons_in_meV": null, "change_of_the_gap_with_temperature_near_300_K_with_r²SCAN's_phonons_in_meV/K": null, "change_of_the_gap_with_temperature_near_300_K_at_a_fixed_lattice_with_r²SCAN's_phonons_in_meV/K": -0.588, "zero-point_shift_of_the_gap_at_a_fixed_lattice_with_r²SCAN's_phonons_in_meV": -77, "shift_of_the_gap_at_300_K_at_a_fixed_lattice_with_r²SCAN's_phonons_in_meV": -220, "band_gap_at_300_K_with_r²SCAN's_phonons_in_eV": null, "Fröhlich_coupling_α_of_the_more_strongly_coupled_carrier_with_r²SCAN's_phonons": 1.2}, "notes_on_the_results": {"notes": ["The gap with temperature, by the non-adiabatic theory of Allen, Heine and Cardona in VASP, with r²SCAN's electrons and harmonic phonons in the ground state's own cell. Between the ground state's band edges this calculation has a gap of 1.17 eV.", "At a fixed lattice, zero-point motion moves the valence edge (at Γ) by +35 meV and the conduction edge (at a point near k = (0.15, 0.26, 0.78)) by −42, and so the gap by −77. At 300 K these are +108, −112 and −220 meV.", "For comparison, the long-range field of polar phonons alone would bind a hole by 28 meV (α = 1.2, with ⟨√m⟩² = 1 electron masses), and an electron by 26 meV (α = 1.1, with ⟨√m⟩² = 0.83 electron masses). That is Fröhlich's αħω, with ε∞ = 11.9, ε₀ = 28.0 and a mean polar phonon of 24 meV. The Born charges and ε∞ are by perturbation theory in our DFT code, with r²SCAN.", "The phonons' mean energy is 11 meV. The atoms' root mean square displacements along one axis at 0 and 300 K are, in pm: S 6.3 and 15.6; Tl 4.4 and 15.7.", "The thermal expansion is by the quasi-harmonic approximation to first order, in the learned potential PET-OMAD, on a structure that the potential relaxed and DFT didn't. Put on the ground state's own cell, it changes the volume by +0.43% at 0 K and +2.55% at 300 K, by which temperature it has changed a by +1.00% and c by +0.52%. In r²SCAN+rVV10 that moves the gap by −1 and −32 meV, with a slope of −0.162 meV/K near 300 K. That expansion may be far off, as the learned potential that gives it has no dispersion, which layers, chains and molecules need.", "At a fixed lattice, the gap changes by −0.588 meV/K near 300 K. With the expansion's −1 and −32 meV, its shifts at 0 and 300 K would be −78 and −252 meV, with a slope of −0.749 meV/K, but those totals count as no value.", "The phonons were calculated in one supercell, of 54 atoms and with one wave vector for its electrons, and interpolated to a mesh of 8×8×8, with a correction for longer polar waves. Halving that mesh moves the shifts at 0 and 300 K by 20 and 3 meV, and the slope by 0.10 meV/K. The sum's broadening, of 20 meV, makes the polar phonons' part of the slope a tenth or two too steep. The interpolation has the atoms' dipoles but not their quadrupoles, which overstates the piezoelectric coupling to sound, and can steepen the gap's fall by a few hundredths of a meV/K. The conduction edge's shift was taken 0.06 Å⁻¹ from it, at the nearest point that the sums' meshes hold, which makes it less sure. Spin–orbit coupling is left out, which with Tl can change an edge and its shift."]}, "run_times": {"this_calculation": ["Our DFT code, r²SCAN single point (27 atoms, 32 k-points): 19 s on 4 vCPUs (AMD EPYC).", "Our DFT code, r²SCAN DFPT permittivity and Born charges with their ground state (27 atoms, 32 k-points, further k-points of its own for the field's response): 2.0 min on 16 vCPUs (AMD EPYC).", "The learned potential PET-OMAD, relaxation, and quasi-harmonic phonons in supercells (27-atom unit cell): 4.9 min on 4 vCPUs (AMD EPYC).", "Our DFT code, r²SCAN+rVV10 single point, 4 runs (27 atoms, 50 k-points): 9 to 22 s each on 16 vCPUs, summing to 50 s.", "Our DFT code, r²SCAN+rVV10 single point with band energies, 5 runs (27 atoms, 3×3×3 k-mesh): from 10 s (bands at 11 k-points) to 24 s (bands at 1 k-point) on 16 vCPUs, summing to 1.7 min."]}}